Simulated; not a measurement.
{"formula": "C12H14AgF6N6P", "space_group": "C2/c", "property": "relaxed structure and formation energy", "method": {"name": "r²SCAN+rVV10", "program": "dft", "known_error": "On molecular and organic crystals with hydrogen in our tests, none with a Hubbard U, it put 14 formation energies 0.1 eV per atom below their measured enthalpies, and made volumes 5% too small, on average. Its competing phases and elements may have used any of our builds. Put on one zero, their energies agreed within 0.13 meV per atom in nine of ten, but about one magnetic run in fifty ended in another state."}, "notes": ["The hull is built from a list of measured and predicted phases of these elements, in the same method. Most of those were relaxed by a learned potential and then loosely by DFT, which in a few left the potential's cell as it was.", "In our tests the cohesive energies of 22 transition metals missed by 0.4 eV per atom on average, and a compound carries its elements' errors in proportion.", "The formation energy leaves out zero-point energy, which matters with so much hydrogen.", "An organic compound can lie far above the hull and still keep, since its bonds change only over high barriers.", "The groups are judged by their atoms' distances, and leave out bonds to metals.", "A label such as C1 counts that element's sites, in the structure's order.", "The formation energy is relative to fcc Ag, graphite, black P (measured enthalpies usually start from red P or else from white P, which lies higher), N₂ molecules, H₂ molecules and F₂ molecules.", "Our list of phases has no other structure of this formula, so none was compared.", "r²SCAN+rVV10 puts Cu's and Ag's filled d levels too high, so such a compound's gap is typically 0.6 to 1.1 eV too narrow, and can close."], "values": {"formation_energy_eV_per_atom": -0.529, "energy_above_hull_meV_per_atom": 222, "cohesive_energy_eV_per_atom": 4.68, "band_gap_eV": 2.16, "gap_is_direct": false, "least_direct_gap_eV": 2.2, "density_g_per_cm3": 2.21, "volume_Å3_per_atom": 9.31, "magnetic_order": "none", "covalent_groups_of_non_metals_per_formula_unit": {"C12H14N6": 1, "PF6": 1}, "dimensions_of_bonding": 1, "is_polar": false, "nearest_neighbours_Å": {"C–H": 1.08, "C–N": 1.33, "P–F": 1.61, "Ag–N": 2.11}, "neighbours": {"Ag": "4 N (2 at 2.11 and 2 at 2.97 Å, the nearest two 180° apart) [AgN₄, flat, with angles of 82, 98 and 180°; 2 more N at 3.45 Å]", "C1 and C2": "2 H at 1.08 to 1.09 Å (107 to 109° apart), 1 N at 1.46 to 1.47 Å and 1 C at 1.53 Å (N–C–C 108 to 111°)", "C3": "2 N at 1.34 and 1.37 Å and 1 C at 1.41 Å", "C4, C5 and C6": "1 H at 1.08 Å, 1 N at 1.33 to 1.34 Å and 1 C at 1.39 to 1.41 Å (N–C–C 119 to 123°)", "P": "6 F (1 at 1.61, 3 at 1.62 and 2 at 1.63 Å)", "N1": "3 C (1 at 1.37, 1 at 1.46 and 1 at 1.47 Å) and 1 Ag at 2.97 Å", "N2": "2 C at 1.33 and 1.34 Å (118° apart)", "N3": "2 C at 1.33 and 1.34 Å (119° apart) and 1 Ag at 2.11 Å", "H1, H2, H3, H4, H5, H6 and H7": "1 C at 1.08 to 1.09 Å", "F1, F2, F3 and F4": "1 P at 1.61 to 1.63 Å"}, "shortest_distances_of_other_pairs_Å": {"Ag–C": 2.97, "Ag–F": 3.24}, "lowest_mixture_of_other_formulas": [{"formula": "NH4F", "space_group": "P-43m", "share_of_atoms": 0.442, "formation_energy_eV_per_atom": -0.962, "structure_is_from": "our own calculations"}, {"formula": "C", "share_of_atoms": 0.3}, {"formula": "PNH3F5", "space_group": "P2_1/c", "share_of_atoms": 0.153, "formation_energy_eV_per_atom": -1.989, "structure_is_from": "the Materials Project"}, {"formula": "N2", "space_group": "P4_2/mnm", "share_of_atoms": 0.042, "formation_energy_eV_per_atom": -0.047, "structure_is_from": "the Materials Project"}, {"formula": "PN2H", "space_group": "P2_12_12_1", "share_of_atoms": 0.039, "formation_energy_eV_per_atom": -0.521, "structure_is_from": "the Materials Project"}, {"formula": "Ag", "share_of_atoms": 0.025}], "energy_above_that_mixture_meV_per_atom": 222}, "structure": {"cell": {"a": 15.405, "b": 6.418, "c": 15.743, "beta": 106.89}, "sites": [["Ag", "4c", 0.25, 0.25, 0], ["C", "8f", 0.0322, 0.0575, 0.4277], ["C", "8f", 0.0562, 0.1459, 0.0621], ["C", "8f", 0.1524, 0.1563, 0.5619], ["C", "8f", 0.1632, 0.3513, 0.5248], ["C", "8f", 0.2227, 0.0644, 0.3485], ["C", "8f", 0.2363, 0.2546, 0.3125], ["P", "4e", 0, 0.5687, 0.25], ["N", "8f", 0.0949, 0.0073, 0.5143], ["N", "8f", 0.2028, 0.1074, 0.6444], ["N", "8f", 0.2256, 0.4856, 0.5696], ["H", "8f", 0.0174, 0.0873, 0.8901], ["H", "8f", 0.0438, 0.2899, 0.0232], ["H", "8f", 0.063, 0.1622, 0.3906], ["H", "8f", 0.1041, 0.1779, 0.1264], ["H", "8f", 0.1227, 0.3998, 0.4596], ["H", "8f", 0.1722, 0.0467, 0.8131], ["H", "8f", 0.1955, 0.2975, 0.2463], ["F", "4e", 0, 0.317, 0.25], ["F", "4e", 0, 0.8202, 0.25], ["F", "8f", 0.0559, 0.4323, 0.6774], ["F", "8f", 0.0947, 0.4298, 0.8298]], "relaxed_in": "r²SCAN+rVV10", "before_relaxation": {"source": "a measured one from the Crystallography Open Database", "space_group": "C2/c", "cell": {"a": 15.862, "b": 6.489, "c": 16.183, "beta": 109.03}, "sites": [["Ag", "4c", 0.25, 0.25, 0], ["C", "8f", 0.0278, 0.0566, 0.4282], ["C", "8f", 0.0576, 0.1404, 0.0615], ["C", "8f", 0.1506, 0.1601, 0.5595], ["C", "8f", 0.1627, 0.3488, 0.5214], ["C", "8f", 0.2265, 0.0618, 0.352], ["C", "8f", 0.2405, 0.2439, 0.3158], ["P", "4e", 0, 0.5681, 0.25], ["N", "8f", 0.0934, 0.0102, 0.5134], ["N", "8f", 0.1991, 0.1172, 0.642], ["N", "8f", 0.2243, 0.484, 0.5656], ["H", "8f", 0.0147, 0.0676, 0.893], ["H", "8f", 0.0456, 0.2698, 0.0298], ["H", "8f", 0.0524, 0.1574, 0.3981], ["H", "8f", 0.1011, 0.1658, 0.1186], ["H", "8f", 0.1271, 0.3794, 0.4646], ["H", "8f", 0.1831, 0.0296, 0.8196], ["H", "8f", 0.2058, 0.2721, 0.2584], ["F", "4e", 0, 0.3259, 0.25], ["F", "4e", 0, 0.8117, 0.25], ["F", "8f", 0.0462, 0.4331, 0.677], ["F", "8f", 0.0923, 0.429, 0.826]]}}, "measured": ["Measured at 200 K: a = 15.862 Å, b = 6.489 Å, c = 16.183 Å and β = 109.03° (Hsu et al., CrystEngComm, 2010; COD 7212572). The relaxed volume is 5.4% smaller. In the measured cell, the relaxed fractional coordinates put every atom but H within 0.16 Å of its measured place, and every H within 0.27 Å. A measured place of H is often rough, above all where it was found with X-rays, which hardly see H and put it too near the atom that it is bonded to. One P atom's 6 nearest F in the measured crystal lie at a mean of 1.58 Å, and in the relaxed one the same atoms lie at a mean of 1.62 Å. Either the calculation or the measurement may be at fault, since published coordinates are often much less sure than the cell."], "notes_on_the_results": {"notes": ["DFT reaches this structure both by itself and after a learned potential has taken the relaxation's first steps. No distortion of lower symmetry was looked for, except any that an order of spins or orbitals brings, so the crystal may be unstable against one.", "Its volume ends 5% smaller than in the measured structure from which it began. The calculation leaves out thermal and zero-point expansion.", "The strongest bonds, judged by their lengths, form chains and separate PF₆ groups, and the shortest contact between those is H–H at 2.14 Å. That joins two of one kind of part, and not parts of different kinds. Between atoms other than H it is Ag–N at 2.97 Å.", "The NH₄F in the mixture lies 11 meV per atom below a measured form, which is in space group P6_3mc (COD 2107259).", "No moments survive from a start with parallel spins.", "The band gap is indirect, from Γ to the zone-boundary point k = (0.5, 0.5, −0.5). The least direct gap lies at the zone-boundary point k = (0.5, 0.5, −0.5). Here k is in the reciprocal axes of the conventional cell."]}, "run_times": {"relaxation_and_ground_state": ["The learned potential PET-MAD, first guess at the structure, which DFT may not use (80 atoms): 33 s on 4 vCPUs (AMD EPYC).", "r²SCAN+rVV10 single point, 2 runs (80 atoms, 15 k-points, spin-polarised): 18 to 24 s each on 16 vCPUs (AMD EPYC).", "r²SCAN+rVV10 relaxation, 4 runs (80 atoms): from 25 s (15 k-points, 6 steps) to 49 s (15 k-points, 13 steps) on 16 vCPUs (AMD EPYC), summing to 2.2 min.", "r²SCAN+rVV10 single point with band energies, 2 runs (80 atoms, 15 k-points): 25 s (bands at 27 k-points) and 30 s (bands at 53 k-points) on 16 vCPUs (AMD EPYC).", "Together these used 64 vCPU-minutes."]}}